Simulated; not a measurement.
{"formula": "BaMn2Ti2O7", "space_group": "Imm2", "property": "Bader charges", "method": {"name": "r²SCAN+U (U = 1.7 eV on Mn and 1.4 eV on Ti), with Bader's analysis of the density", "program": "our DFT code", "known_error": "In our tests on over 100 crystals, our DFT code's and VASP's mean charges of an element differed by 0.01 e in the median, and by about 0.3 e at most, in perchlorates, where our DFT code's match a calculation with all the electrons."}, "notes": ["Sites are numbered by element in the order of the structure's list, and are given only where an element's atoms differ by 0.05 e or more.", "A Bader charge is not an oxidation state: in a salt it's usually smaller, and in an alloy it also counts how the atoms share the space.", "Our own script averages the atoms' charges, and gives any maximum of the density on a bond between two like atoms of a non-metal or metalloid to those atoms.", "The remaining notes are on the crystal's structure and ground state.", "In our tests on oxides of divalent Mn or Ni, the gap in r²SCAN with a U was mostly too narrow, by up to 1.8 eV.", "r²SCAN+U can choose the wrong magnetic order, or give one to a crystal that really has none."], "values": {"mean_charges_e": {"Ba": 1.62, "Mn": 1.5, "Ti": 2.3, "O": -1.32}, "charges_of_unlike_sites_e": {"O1": -1.29, "O2": -1.32, "O3": -1.38, "O4": -1.27}, "mean_basin_volumes_Å3": {"Ba": 23.2, "Mn": 10.8, "Ti": 7.5, "O": 14.4}}, "structure": {"cell": {"a": 3.892, "b": 15.93, "c": 5.184}, "sites": [["Ba", "2a", 0, 0, 0], ["Mn", "4d", 0, 0.2626, 0.4666], ["Ti", "4d", 0, 0.3882, 0.9871], ["O", "2b", 0, 0.5, 0.8574], ["O", "4d", 0, 0.1176, 0.4253], ["O", "4d", 0, 0.2725, 0.8643], ["O", "4d", 0, 0.3883, 0.3318]], "relaxed_in": "r²SCAN+U (U = 1.7 eV on Mn and 1.4 eV on Ti)", "starting_structure": "a calculated one from the Alexandria database"}, "ground_state": {"method": "r²SCAN+U", "program": "our DFT code", "energy_above_hull_meV_per_atom": 47, "magnetic_order": "antiferromagnetic"}, "run_times": {"this_property": ["Our DFT code, r²SCAN+U single point with Bader charges (12 atoms, 240 k-points, spin-polarised): 31 s on 16 vCPUs (AMD EPYC)."]}}